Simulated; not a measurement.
{"formula": "Gd3ZnAlS7", "space_group": "P6_3", "property": "surface energy and band edges", "of": {"face": "(1 1 -2 0)", "termination": "S, with S (out of GdS2) at 0.18 Å, Gd at 0.81 Å, GdS (out of GdS2) at 1.20 Å and S at 1.47 Å beneath it as cut"}, "method": {"name": "r²SCAN on a slab", "program": "dft"}, "notes": ["The cut isn't flat, but goes round some atoms.", "The cut breaks 11.4 Gd–S (2.83 to 3.05 Å) and 3.8 Zn–S (2.23 Å) bonds per nm², for the two new faces together.", "The slab is bare and stoichiometric. A learned potential (PET-OMat, with Tb for Gd) chose its cut and starting positions, from which r²SCAN relaxed it, with its middle held.", "The remaining notes are on the crystal's structure and ground state.", "The gap in r²SCAN is typically 20 to 30% too narrow, by our tests.", "r²SCAN can choose the wrong magnetic order, or give one to a crystal that really has none."], "caution": "Some of these results are doubtful; see the notes after them.", "values": {"surface_energy_J_per_m2": null, "ionisation_energy_eV": null, "electron_affinity_eV": null}, "structure": {"cell": {"a": 9.785, "c": 6.21}, "sites": [["Gd", "6c", 0.1524, 0.3792, 0], ["Zn", "2a", 0, 0, 0.1602], ["Al", "2b", "1/3", "2/3", 0.4224], ["S", "2b", "1/3", "2/3", 0.7843], ["S", "6c", 0.0948, 0.572, 0.2686], ["S", "6c", 0.1099, 0.2561, 0.5795]], "relaxed_in": "r²SCAN", "starting_structure": "a calculated one from the Materials Project", "slab": {"atoms": 120, "thickness_A": 24.5, "surface_cell": {"a": 6.21, "b": 16.95, "gamma": 90.0}}}, "ground_state": {"method": "r²SCAN", "program": "dft", "energy_above_hull_meV_per_atom": 41, "magnetic_order": "antiferromagnetic", "kind_of_order_is_decided_in_this_method": false}, "notes_on_the_results": {"notes": ["More than 3.5 Å below the face, neighbouring atoms move 0.9 Å against each other as the slab relaxes, so it may no longer be a piece of this crystal. So its figures are unreliable, and none is given as a value.", "The remaining notes are on the crystal's structure and ground state.", "The crystal's relaxation moved far from the starting structure.", "The magnetic order is undecided, since the lowest states are too close to rank with confidence."], "on_the_method": {"known_error": "None applies, since it gives no value."}}, "run_times": {"this_property": ["The learned potential PET-OMat, first guess at the structure, which DFT may not use (24 atoms): 8 s on 4 vCPUs (AMD EPYC).", "The learned potential PET-OMat, screening and relaxations of candidate slabs, 5 runs: from 73 s (at most 96 atoms, 1 face) to 8.1 min (at most 96 atoms, 12 faces) on 16 vCPUs (AMD EPYC), summing to 19 min.", "r²SCAN relaxation in a fixed cell, 6 runs (spin-polarised, cell with vacuum): from 53 s (48 atoms, 6 k-points, 6 steps) to 8.3 min (120 atoms, 3 k-points, 11 steps) on 16 vCPUs (AMD EPYC), summing to 19 min.", "r²SCAN relaxation in a fixed cell, 2 runs (12 k-points, spin-polarised, cell with vacuum): 6.4 min (96 atoms, 6 steps) and 29 min (144 atoms, 10 steps) on 32 vCPUs (AMD EPYC).", "r²SCAN single point, 17 runs (spin-polarised): from 22 s (24 atoms, 36 k-points) to 12 min (144 atoms, 6 k-points, cell with vacuum) on 16 vCPUs, summing to 50 min.", "r²SCAN single point, 5 runs (spin-polarised): from 4.7 min (48 atoms, 264 k-points) to 40 min (144 atoms, 24 k-points, cell with vacuum) on 32 vCPUs, summing to 89 min.", "r²SCAN single point with band energies, 3 runs (spin-polarised): from 28 s (24 atoms, 36 k-points, bands at 1 k-point) to 12 min (120 atoms, 8 k-points, bands at 17 k-points, cell with vacuum) on 16 vCPUs (AMD EPYC), summing to 16 min.", "r²SCAN single point with band energies (144 atoms, 24 k-points, bands at 14 k-points, spin-polarised, cell with vacuum): 44 min on 32 vCPUs (Intel Xeon).", "HSE06 single point with band energies (24 atoms, 16 k-points, bands at 4 k-points, spin-polarised): 1.9 min on 32 vCPUs (AMD EPYC).", "HSE06 single point (48 atoms, 4 k-points, spin-polarised, cell with vacuum): 2.2 min on 16 vCPUs (AMD EPYC).", "Together these used 119 vCPU-hours.", "These runs were for 6 cuts of its faces together."]}}